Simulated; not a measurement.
{"formula": "Ca2Ni7", "space_group": "R-3m", "property": "plasma frequency and Fermi velocity", "method": {"name": "r²SCAN", "program": "The DFT code and BoltzTraP2 26.3.1", "known_error": "In our tests on 28 metals, its plasma frequencies missed the measured ones by 13% in the median and were mostly too high, most of all in the magnets Fe and FeSn, at 1.7 and 2.6 times the measured."}, "notes": ["BoltzTraP2 interpolated the bands from 1909 irreducible k-points. The sums over the Fermi surface are at 300 K, without spin–orbit coupling. The plasma frequency is Drude's, unscreened. All electrons are taken to have one mean free path λ, which isn't calculated. Correlations that make electrons heavier are left out.", "These are the figures of the magnetic order that is given, and can change much with that order.", "The remaining notes are on the crystal's structure and ground state.", "r²SCAN can give a metal moments that are too large, or that the real one lacks, and can choose the wrong order."], "values": {"plasma_frequency_eV": 3.02, "rms_fermi_velocity_1e5_m_per_s": 2.63, "resistivity_times_mean_free_path_1e-16_ohm_m2": 16.6, "lowest_plasma_frequency_eV": 2.29, "highest_plasma_frequency_eV": 3.33, "resistivity_times_mean_free_path_along_best_axis_1e-16_ohm_m2": 14.6, "resistivity_times_mean_free_path_along_worst_axis_1e-16_ohm_m2": 23.0, "spin_polarisation_of_current_percent": 18}, "structure": {"cell": {"a": 4.935, "c": 35.652}, "sites": [["Ca", "6c", 0, 0, 0.352], ["Ca", "6c", 0, 0, 0.4488], ["Ni", "3a", 0, 0, 0], ["Ni", "6c", 0, 0, 0.1122], ["Ni", "6c", 0, 0, 0.2217], ["Ni", "9d", 0.5, 0, 0.5], ["Ni", "18h", 0.1659, 0.8341, 0.9419]], "relaxed_in": "r²SCAN", "starting_structure": "a calculated one from the Materials Project"}, "ground_state": {"method": "r²SCAN", "program": "dft", "energy_above_hull_meV_per_atom": 0, "magnetic_order": "ferromagnetic"}, "notes_on_the_results": {"notes": ["The plasma frequency is 3.33 eV in the ab plane and 2.29 along c, with a root mean square of 3.02.", "The resistivity times λ is 14.6 × 10⁻¹⁶ Ω m² in the ab plane and 23.0 along c, with a harmonic mean of 16.6.", "The mean plasma frequency is 2.32 eV for the majority spin and 1.94 eV for the minority spin, which add in squares. In these sums the two spins have 0.15 and 0.55 states per eV and atom, with root-mean-square velocities of 4.30 and 1.90 × 10⁵ m/s. With one relaxation time, the current's spin polarisation is 18%, in favour of the majority spin."]}, "run_times": {"this_property": ["r²SCAN single point with band energies, 21 runs (18 atoms, 432 k-points, spin-polarised): from 24 s (bands at 48 k-points) to 90 s (bands at 256 k-points) on 16 vCPUs, summing to 20 min.", "BoltzTraP2, band interpolation and Boltzmann transport, 5 runs (18 atoms): from 9 s (27 bands, 256 irreducible k-points) to 32 s (27 bands, 1,909 irreducible k-points) on 4 vCPUs (Intel Xeon), summing to 77 s.", "Together these used 5.3 vCPU-hours."]}}